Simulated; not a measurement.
{"formula": "FeCu5Au6", "space_group": "Immm", "property": "Mössbauer parameters", "of": {"nucleus": "197Au"}, "method": {"name": "r²SCAN", "program": "dft", "known_error": "Those of linear gold(I) were 11 to 38% too small, and those of square-planar gold(III) up to 1.9 mm/s off, most of all where the measured one is near zero. These runs use the DFT code's usual PAW data, as the ground state did."}, "notes": ["The hyperfine field rests on the calculated magnetic order, leaves out its orbital and dipolar parts, which can be as large, and isn't given as a value. It has hardly been tested at this nucleus, and may be several times off.", "Spin–orbit coupling is left out, which can move the gradients at and beside Au. In our tests it moved some heavy elements' by next to nothing, and Bi's in Bi₂Se₃ by over half.", "The gradients are those of the magnetic state, whose order, uneven filling of the orbitals or slight distortion can give a site a gradient or an asymmetry that the structure's symmetry forbids.", "A range runs over a site's atoms, which the magnetic state makes differ.", "The remaining notes are on the crystal's structure and ground state.", "r²SCAN puts the magnetic metals Cr, Fe and Co too low in energy beside many of their compounds, so one that has been made can seem unstable, most of all where that element is among its competing phases.", "r²SCAN can give a metal moments that are too large, or that the real one lacks, and can choose the wrong order."], "caution": "Some of these results are doubtful; see the notes after them.", "values": {"sites": {"Au1": {"isomer_shift_mm_per_s": null, "quadrupole_splitting_mm_per_s": -0.31, "Vzz_1e21_V_per_m2": -2.85, "asymmetry": 0.31, "Vzz_axis": "towards a neighbouring Au", "contact_hyperfine_field_T": null}, "Au2": {"isomer_shift_mm_per_s": null, "quadrupole_splitting_mm_per_s": {"from": -0.5, "to": -0.36}, "Vzz_1e21_V_per_m2": {"from": -4.44, "to": -3.42}, "asymmetry": {"from": 0.09, "to": 0.57}, "contact_hyperfine_field_T": null}}}, "structure": {"cell": {"a": 4.454, "b": 5.901, "c": 13.381}, "sites": [["Fe", "2a", 0, 0, 0], ["Cu", "2d", 0.5, 0, 0.5], ["Cu", "4i", 0, 0, 0.3331], ["Cu", "4j", 0.5, 0, 0.1651], ["Au", "4h", 0, 0.2485, 0.5], ["Au", "8l", 0, 0.2509, 0.1676]], "relaxed_in": "r²SCAN", "starting_structure": "a calculated one from the Alexandria database"}, "ground_state": {"method": "r²SCAN", "program": "dft", "energy_above_hull_meV_per_atom": 35, "magnetic_order": "antiferromagnetic"}, "notes_on_the_results": {"notes": ["The parameters are for atoms at rest. Velocities are for the γ ray of 77.3 keV. The splitting has the sign of eQVzz, for the ground level's tabulated quadrupole moment Q of +547 mb (Stone, IAEA, INDC(NDS)-0833, 2021). A site's number counts its element's sites in the structure's order.", "At Au1 the isomer shift comes out as +2.16 mm/s.", "At Au1, a coarser mesh of k-points changes the quadrupole splitting by 0.02 mm/s.", "At Au1 the calculation gives a contact hyperfine field of size 52.1 T.", "At Au2 the isomer shift comes out as +1.76 to +1.78 mm/s.", "At Au2 the calculation gives a contact hyperfine field of size 20.2 to 42.0 T.", "By Löwdin's projections in the DFT code, Au1's d orbitals hold 9.74 electrons, and dxy + dx²−y² − (dxz + dyz)/2 − dz² is 0.00, with z along the axis of Vzz; Au2's d orbitals hold 9.76 electrons, and dxy + dx²−y² − (dxz + dyz)/2 − dz² is 0.00, with z along the axis of Vzz. These counts move charge from anions to cations, so they compare only between sites with like neighbours, and to about 0.03 electron. A positive imbalance makes Vzz more positive, but uneven p orbitals, which aren't counted, often outweigh it.", "The isomer shift is against a source in Pt, from the density at the nucleus by a straight line that is fitted to the measured shifts of 12 sites. It misses those by nearly a fifth of their range, so the shift isn't given as a value.", "The remaining notes are on the crystal's structure and ground state.", "In its magnetic order, a distortion shifts atoms by up to 0.02 Å, which is averaged out in the structure that is given."]}, "run_times": {"this_property": ["r²SCAN single point with electric field gradients (24 atoms, 600 k-points, spin-polarised): 12 min on 16 vCPUs (Intel Xeon).", "r²SCAN single point with electric field gradients on a coarser k-mesh as a check (24 atoms, 288 k-points, spin-polarised): 6.7 min on 16 vCPUs (Intel Xeon).", "r²SCAN single point (24 atoms, 288 k-points, spin-polarised): 2.8 min on 16 vCPUs (Intel Xeon).", "Together these used 5.7 vCPU-hours."]}}